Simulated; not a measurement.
{"formula": "BaAg2SnSe3S", "space_group": "P1", "property": "band gap under pressure", "method": {"name": "r²SCAN+rVV10, from cells of slightly less and more volume with the shape and atoms relaxed, at 0 K", "program": "dft", "known_error": "In our tests of r²SCAN on nine mostly stiff crystals without moments, the gap's dE/d ln V was on average 1.0 eV from the measured one and its dE/dP 7 meV per GPa, though a soft crystal's error per GPa can be many times that."}, "notes": ["The slopes leave out spin–orbit coupling, which can change them.", "The remaining notes are on the crystal's structure and ground state.", "r²SCAN+rVV10 puts Cu's and Ag's filled d levels too high, so such a compound's gap is typically 0.6 to 1.1 eV too narrow, and can close."], "values": {"gap_slope_with_pressure_meV_per_GPa": -68.5, "gap_slope_with_log_volume_eV": 2.43, "least_direct_gap_slope_with_log_volume_eV": 2.19, "hydrostatic_bulk_modulus_GPa": 35.4}, "structure": {"cell": {"a": 6.548, "b": 6.554, "c": 6.588, "alpha": 114.93, "beta": 111.56, "gamma": 101.66}, "sites": [["Ag", "1a", 0, 0, 0], ["Ag", "1a", 0.3433, 0.345, 0.9649], ["Ba", "1a", 0.679, 0.1716, 0.4743], ["Sn", "1a", 0.172, 0.6846, 0.4747], ["Se", "1a", 0.2008, 0.7072, 0.8784], ["Se", "1a", 0.5437, 0.6413, 0.4636], ["Se", "1a", 0.8009, 0.3023, 0.0711], ["S", "1a", 0.156, 0.0539, 0.4882]], "relaxed_in": "r²SCAN+rVV10", "starting_structure": "a calculated one from the Open Quantum Materials Database"}, "ground_state": {"method": "r²SCAN+rVV10", "program": "dft", "energy_above_hull_meV_per_atom": 4, "band_gap_eV": 0.47, "band_gap_with_spin_orbit_eV": 0.47, "magnetic_order": "none"}, "notes_on_the_results": {"notes": ["With 2% less and more volume (steps of 0.02 in ln V), and the shape and atoms relaxed, the pressure changes by +0.75 and −0.67 GPa, which is a bulk modulus of 35.4 GPa. Each 1% of volume changes a by 0.38%, b by 0.34% and c by 0.34%, and the angles too.", "The r²SCAN+rVV10 gap changes by −46 meV when squeezed and by +51 meV when stretched, so dE/d ln V is 2.43 eV and dE/dP is −68.5 meV per GPa.", "The least direct gap changes by −41 meV when squeezed and by +47 meV when stretched, so its dE/d ln V is 2.19 eV and its dE/dP is −61.8 meV per GPa."]}, "run_times": {"this_property": ["r²SCAN+rVV10 relaxation in a fixed cell, 9 runs (8 atoms, 6×6×6 k-mesh): from 26 s (2 steps) to 63 s (5 steps) on 16 vCPUs (AMD EPYC), summing to 6.6 min.", "r²SCAN+rVV10 single point with band energies, 3 runs (8 atoms, 5×5×5 k-mesh): from 16 s (bands at 80 k-points) to 19 s (bands at 96 k-points) on 16 vCPUs (AMD EPYC), summing to 51 s.", "Together these used 2.0 vCPU-hours."]}}